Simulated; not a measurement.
{"formula": "Zr2Mo4In3C3", "space_group": "C2/c", "property": "plasma frequency and Fermi velocity", "method": {"name": "r²SCAN", "program": "The DFT code and BoltzTraP2 26.3.1", "known_error": "In our tests on 28 metals, its plasma frequencies missed the measured ones by 13% in the median and were mostly too high, most of all in the magnets Fe and FeSn, at 1.7 and 2.6 times the measured."}, "notes": ["BoltzTraP2 interpolated the bands from 1214 irreducible k-points. The sums over the Fermi surface are at 300 K, without spin–orbit coupling. The plasma frequency is Drude's, unscreened. All electrons are taken to have one mean free path λ, which isn't calculated. Correlations that make electrons heavier are left out."], "structure": {"cell": {"a": 9.613, "b": 5.575, "c": 14.389, "beta": 103.17}, "sites": [["Zr", "8f", 0.0501, 0.0824, 0.9042], ["Mo", "8f", 0.1086, 0.4148, 0.0742], ["Mo", "8f", 0.2255, 0.4185, 0.4256], ["In", "4e", 0, 0.5263, 0.25], ["In", "8f", 0.1944, 0.1092, 0.2502], ["C", "4c", 0.25, 0.25, 0], ["C", "8f", 0.0839, 0.2504, 0.5001]], "relaxed_in": "r²SCAN", "starting_structure": "a calculated one from the Open Quantum Materials Database"}, "values": {"plasma_frequency_eV": 2.35, "rms_fermi_velocity_1e5_m_per_s": 2.59, "resistivity_times_mean_free_path_1e-16_ohm_m2": 24.4, "lowest_plasma_frequency_eV": 1.68, "highest_plasma_frequency_eV": 2.65, "resistivity_times_mean_free_path_along_best_axis_1e-16_ohm_m2": 19.5, "resistivity_times_mean_free_path_along_worst_axis_1e-16_ohm_m2": 44.0}, "ground_state": {"method": "r²SCAN", "program": "dft", "energy_above_hull_meV_per_atom": 40, "magnetic_order": "none"}, "notes_on_the_results": {"notes": ["The plasma frequency is 2.65 eV at 6° from a, 2.59 along b and 1.68 at 6° from the normal to the ab plane, with a root mean square of 2.35. On their own k-mesh, these sums have 0.49 states per eV and atom at the Fermi level.", "The resistivity times λ is 19.5 × 10⁻¹⁶ Ω m² at 5° from a, 20.3 along b and 44.0 at 5° from the normal to the ab plane, with a harmonic mean of 24.4."]}, "run_times": {"this_property": ["r²SCAN single point with band energies, 8 runs (24 atoms, 120 k-points): from 23 s (bands at 61 k-points) to 4.6 min (bands at 320 k-points) on 16 vCPUs (Intel Xeon), summing to 16 min.", "BoltzTraP2, band interpolation and Boltzmann transport, 4 runs (24 atoms, 11 bands): from 3 s (61 irreducible k-points) to 10 s (1,214 irreducible k-points) on 4 vCPUs (Intel Xeon), summing to 21 s.", "Together these used 4.3 vCPU-hours."]}}